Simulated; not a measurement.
{"formula": "GeN2", "space_group": "Pa-3", "property": "point defect", "of": {"defect": "O on N's site"}, "method": {"name": "HSE06 supercell at one k-point, with the atoms held where r²SCAN left them after a search in PBEsol, and corrected for its size", "program": "VASP 6.6.1, with our DFT code for the band gap and the permittivities, and pydefect 0.10.1 for the correction"}, "notes": ["Charges from +1 to −1 were calculated, in a supercell of 108 atoms whose images lie 10.5 Å apart. There, at one mean-value k-point, away from Γ, VASP relaxed ten defect structures with PBEsol, and then, with r²SCAN, the best at each charge that the defect held. A relaxation stops, often at its first step in the second functional, once it is predicted to gain under 4 meV more in the first or 8 meV in the second, and that gain is counted. One that runs out of steps may have up to 50 meV left. The size correction (after Kumagai and Oba) uses a static permittivity of 14.8.", "Only the nearest neighbours are listed, so longer bonds may be left out.", "The remaining notes are on the crystal's structure and ground state.", "The gap in r²SCAN is typically 20 to 30% too narrow, by our tests."], "caution": "Some of these results are doubtful; see the notes after them.", "structure": {"cell": {"a": 4.678}, "sites": [["Ge", "4a", 0, 0, 0], ["N", "8c", 0.4103, 0.4103, 0.4103]], "relaxed_in": "r²SCAN", "starting_structure": "a calculated one from the Open Quantum Materials Database"}, "values": {"host_band_gap_eV": 3.86, "stable_charges": [1, -1], "further_charges_may_be_stable": true, "transition_levels": [{"charges": "+1/-1", "above_valence_band_eV": 1.2, "below_conduction_band_eV": 2.66}]}, "ground_state": {"method": "r²SCAN", "program": "our DFT code", "energy_above_hull_meV_per_atom": 325, "magnetic_order": "none"}, "notes_on_the_results": {"notes": ["VASP then ran HSE06 on three of the defect's structures and on the perfect cell, with the atoms held. Those are the states that were stable in r²SCAN or might become so, and the hybrid hasn't tested any other charge. The valence-band top is the perfect cell's highest level, moved by r²SCAN's step from its k-point to the true top, and the gap of 3.9 eV is HSE06's by our DFT code.", "As the Fermi level rises through the gap, the defect's charge goes from +1 to −1. (+1/−1) lies 1.20 eV above the valence-band top and 2.66 eV below the conduction-band bottom. It takes more than one electron at once, but there the charge 0 lies 0.00 eV higher, so near that a negative U isn't shown.", "Counting from the valence-band top, the study from r²SCAN's energies, in the same gap, has (+1/0) at 1.01 eV; (0/−1) at 1.33 eV.", "At a charge of +1, it has 1 N at 1.46 Å, where N had 1 N at 1.45 Å. At a charge of −1, it has 3 Ge at 1.90 Å and 1 N at 2.30 Å, where N had 1 N at 1.45 Å and 3 Ge at 2.01 Å, and lies 0.5 Å off the site.", "HSE06 often makes so wide a gap too narrow, by a few tenths of an eV or, in the widest, by over 2 eV, so levels may lie further from one edge or both than is given, and one just inside the true gap may be missed."], "on_the_method": {"known_error": "Twenty donors' levels were 0.13 eV from measured ones on average, but the eight deeper than 0.1 eV were 0.3 off and the worst 1.2."}}, "run_times": {"this_property": ["Our DFT code, r²SCAN single point (12 atoms, 5×5×5 k-mesh): 8 s on 4 vCPUs (Intel Xeon).", "Our DFT code, HSE06 single point with band energies, 2 runs (12 atoms, 5×5×5 k-mesh): 10 s (bands at 1 k-point) and 20 s (bands at 2 k-points) on 16 vCPUs (Intel Xeon).", "Our DFT code, r²SCAN single point with band energies (12 atoms, 250 k-points, bands at 4 k-points): 6 s on 4 vCPUs (Intel Xeon 6975P-C).", "Our DFT code, r²SCAN DFPT Γ-point phonons, permittivity and Born charges with their ground state (12 atoms, 5×5×5 k-mesh, further k-points of its own for the field's response): 16 s on 16 vCPUs (AMD EPYC).", "pydefect, finite-size charge corrections, 11 runs: 2 to 3 s each on 4 vCPUs (AMD EPYC), summing to 25 s.", "Its runs, timed or not, include those on the perfect crystal, and the semilocal search for the defect's structures."]}}